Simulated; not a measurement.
{"formula": "Hf5Al2C3", "space_group": "R-3m", "property": "surface energy and work function", "of": {"face": "(0 0 0 1)", "terminations": ["Hf, with C at 1.25 Å beneath it as cut", "Al, with Hf at 2.35 Å and C at 3.52 Å beneath it as cut"]}, "method": {"name": "r²SCAN on a slab", "program": "dft", "known_error": "In our r²SCAN tests, work functions were 0.2 eV too low on average and up to 0.7 (37 faces of 16 crystals), and five elements' mean surface energies within 21% of measurement; compounds' are untested."}, "notes": ["The surface stress is rough: in our test on one face of a metal, it went from 0.8 to 1.9 N/m with the mesh and the thickness.", "The cut breaks 32.3 Hf–Al (3.00 Å) bonds per nm², for the two new faces together.", "The slab's two sides differ, so its energy and stress are their means, and any pair of numbers is in the order of the terminations.", "The slab is bare and stoichiometric. A learned potential (PET-OMat) chose its cut and starting positions, from which r²SCAN relaxed it, with its middle held. A reconstruction may have been missed, and no other thickness was tried.", "The values leave out spin–orbit coupling."], "structure": {"cell": {"a": 3.275, "c": 50.915}, "sites": [["Hf", "3a", 0, 0, 0], ["Hf", "6c", 0, 0, 0.1912], ["Hf", "6c", 0, 0, 0.283], ["Al", "6c", 0, 0, 0.0964], ["C", "3b", 0, 0, 0.5], ["C", "6c", 0, 0, 0.3606]], "relaxed_in": "r²SCAN", "starting_structure": "a calculated one, made by putting other elements into a structure from the Materials Project or the Crystallography Open Database and relaxing it with the learned potential PET-OMat", "slab": {"atoms": 10, "thickness_A": 17.0, "surface_cell": {"a": 3.28, "b": 3.28, "gamma": 120.0}}}, "values": {"mean_surface_energy_J_per_m2": 2.1, "work_function_eV": [4.69, 4.27], "mean_tensile_surface_stress_averaged_over_directions_N_per_m": 2.6, "outer_atoms_move_out_from_slab_middle_A": [{"Hf": 0.01}, {"Al": -0.07}]}, "ground_state": {"method": "r²SCAN", "program": "dft", "energy_above_hull_meV_per_atom": 10, "magnetic_order": "none"}, "notes_on_the_results": {"notes": ["Another cut of this face gives 2.07 J/m², as the mean of its two sides."]}, "run_times": {"this_property": ["The learned potential PET-OMat, first guess at the structure, which DFT may not use (10 atoms): 12 s on 4 vCPUs (AMD EPYC).", "The learned potential PET-OMat, screening and relaxations of candidate slabs, 3 runs (at most 112 atoms): from 78 s (1 face) to 4.4 min (14 faces) on 16 vCPUs (Intel Xeon), summing to 7.6 min.", "r²SCAN relaxation in a fixed cell, 2 runs (10 atoms, 121 k-points, cell with vacuum, 5 steps): 16 to 22 s each on 4 vCPUs (Intel Xeon 6975P-C).", "r²SCAN relaxation in a fixed cell, 2 runs (40 atoms, 33 k-points, cell with vacuum, 7 steps): 78 s to 3.6 min each on 16 vCPUs (AMD EPYC).", "r²SCAN single point, 6 runs: from 25 s (10 atoms, 289 k-points, cell with vacuum) to 3.6 min (40 atoms, 68 k-points, cell with vacuum) on 4 vCPUs, summing to 9.3 min.", "r²SCAN single point (40 atoms, 68 k-points, cell with vacuum): 3.1 min on 16 vCPUs (AMD EPYC).", "Together these used 4.8 vCPU-hours.", "These runs were for 4 cuts of its faces together."]}}